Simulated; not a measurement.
{"formula": "Ce5NpN6", "space_group": "C2/m", "property": "magnetic ground state among collinear orders", "method": {"name": "r²SCAN", "program": "dft", "known_error": "On compounds of Ce, Yb and the actinides in our tests, it told rightly whether a magnet has a net moment or is an antiferromagnet in 29 of 41, and gave moments to 30 of 43 that have no magnetic order."}, "notes": ["The moments are spins alone, and a site's is that within a sphere whose radius is about 0.4 of its atom's shortest bond.", "A label such as Ce1 counts that element's sites, in the structure's order.", "The values with spin–orbit coupling rest on a further run, with no atom moved and the spins started along c. All the others leave it out. A small change in Ce's spin doesn't show that the coupling matters little.", "The polarisation is averaged over about 0.1 eV.", "r²SCAN leaves the 4f electron of trivalent Ce at the Fermi level, which can make an insulator a metal. A partly filled 4f shell has several states in r²SCAN, and a calculation can end in one that is up to 0.1 eV per atom above the lowest.", "A partly filled 5f shell has several states in r²SCAN, and a calculation can end in one that is up to 0.1 eV per atom above the lowest, with another gap and another ranking of the magnetic orders. In our tests, r²SCAN's volumes for metals with moments on uranium, plutonium or americium ran from 6% too small to 15% too large.", "The moments on neptunium are the spins alone, without the orbital moment, which opposes the spin and is usually as large or larger. The real moments on neptunium, and their order, may be quite different, and in many such metals they vanish.", "DFT can miss strong correlation in the 5f bands of neptunium, so the real states at the Fermi level may be quite different.", "r²SCAN can give a metal moments that are too large, or that the real one lacks, and can choose the wrong order.", "The moment on Ce is the spin alone, without the orbital moment, which opposes the spin and is usually larger."], "caution": "Some of these results are doubtful; see the notes after them.", "structure": {"cell": {"a": 6.193, "b": 10.724, "c": 6.191, "beta": 109.46}, "sites": [["Ce", "2a", 0, 0, 0], ["Ce", "4g", 0, 0.3329, 0], ["Ce", "4h", 0, 0.1665, 0.5], ["Np", "2d", 0, 0.5, 0.5], ["N", "4i", 0.2586, 0, 0.7452], ["N", "8j", 0.2423, 0.3385, 0.743]], "relaxed_in": "r²SCAN", "starting_structure": "a calculated one from the Alexandria database"}, "values": {"magnetic_order": "ferromagnetic", "kind_of_order_is_decided_in_this_method": false, "net_moment_μB_per_formula_unit": 6.9, "magnetisation_T": 0.42, "site_moments_μB": {"Ce1": 0.64, "Ce2": 0.63, "Ce3": 0.61, "Np": 2.83, "N1": -0.07, "N2": -0.07}, "spin_polarisation_at_fermi_level_percent": 58, "with_spin_orbit": {"sizes_of_spin_moments_μB": {"Ce": 0.6, "Np": 2.65}, "net_spin_moment_μB_per_formula_unit": 6.61}, "without_it_on_the_same_k_points": {"sizes_of_spin_moments_μB": {"Ce": 0.63, "Np": 2.84}, "net_spin_moment_μB_per_formula_unit": 6.93}, "list_of_orders": [{"order": "parallel spins", "energy_meV_per_magnetic_atom": 0}, {"order": "spins opposed in 1/4 of the Np–Np pairs at 6.19 Å, all at 7.15 Å and none of the Ce1–Ce2 pairs at 3.58 Å", "energy_meV_per_magnetic_atom": 3.2}, {"order": "spins opposed in half of the Np–Np pairs at 6.19 Å, none at 7.15 Å and 1/3 of the Ce1–Ce2 pairs at 3.58 Å", "energy_meV_per_magnetic_atom": 3.6}, {"order": "Ce opposed to Np", "energy_meV_per_magnetic_atom": 15.8}]}, "ground_state": {"method": "r²SCAN", "program": "dft", "energy_above_hull_meV_per_atom": 0}, "notes_on_the_results": {"notes": ["By their coarse meshes of k-points, the list's energies can be several meV off.", "The magnetic order is undecided, since the lowest states are too close to rank with confidence. One of them has opposed spins and no net moment, and the values are for another.", "This is the lowest state found from 47 collinear starts. The list's distances and energies, per Ce or Np atom, are from rougher runs with fewer k-points, on the structure relaxed from parallel spins. With the two compared states relaxed and with the full k-points, the best other state (spins opposed in half of the Np–Np pairs at 6.19 Å, none at 7.15 Å and 1/3 of Ce1–Ce2 at 3.58 Å) lies 2.6 meV per Ce or Np atom higher. The list leaves out further states, from +3.8 up."]}}